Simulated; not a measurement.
{"formula": "AuGa5", "space_group": "C2/m", "property": "plasma frequency and Fermi velocity", "method": {"name": "r²SCAN", "program": "The DFT code and BoltzTraP2 26.3.1", "known_error": "In our tests on 28 metals, its plasma frequencies missed the measured ones by 13% in the median and were mostly too high, most of all in the magnets Fe and FeSn, at 1.7 and 2.6 times the measured."}, "notes": ["BoltzTraP2 interpolated the bands from 5588 irreducible k-points. The sums over the Fermi surface are at 300 K, without spin–orbit coupling. The plasma frequency is Drude's, unscreened. All electrons are taken to have one mean free path λ, which isn't calculated. Correlations that make electrons heavier are left out."], "values": {"plasma_frequency_eV": 5.88, "rms_fermi_velocity_1e5_m_per_s": 9.03, "resistivity_times_mean_free_path_1e-16_ohm_m2": 14.0, "lowest_plasma_frequency_eV": 4.79, "highest_plasma_frequency_eV": 7.5, "resistivity_times_mean_free_path_along_best_axis_1e-16_ohm_m2": 9.19, "resistivity_times_mean_free_path_along_worst_axis_1e-16_ohm_m2": 19.7}, "structure": {"cell": {"a": 9.088, "b": 9.112, "c": 6.812, "beta": 129.34}, "sites": [["Au", "4g", 0, 0.2485, 0], ["Ga", "4f", 0.25, 0.25, 0.5], ["Ga", "4i", 0.2295, 0, 0.2463], ["Ga", "4i", 0.4972, 0, 0.7752], ["Ga", "8j", 0.1333, 0.1418, 0.7657]], "relaxed_in": "r²SCAN", "starting_structure": "a calculated one from the Alexandria database"}, "ground_state": {"method": "r²SCAN", "program": "dft", "energy_above_hull_meV_per_atom": 113, "magnetic_order": "none"}, "notes_on_the_results": {"notes": ["The plasma frequency is 7.50 eV at 9° from the normal to the ab plane, 4.95 along b and 4.79 at 9° from a, with a root mean square of 5.88. On their own k-mesh, these sums have 0.29 states per eV and atom at the Fermi level.", "The resistivity times λ is 9.19 × 10⁻¹⁶ Ω m² at 9° from the normal to the ab plane, 18.4 along b and 19.7 at 9° from a, with a harmonic mean of 14.0."]}, "run_times": {"this_property": ["r²SCAN single point with band energies, 11 runs (12 atoms, 6×6×6 k-mesh): from 12 s (bands at 100 k-points) to 62 s (bands at 687 k-points) on 16 vCPUs, summing to 6.8 min.", "BoltzTraP2, band interpolation and Boltzmann transport, 4 runs (12 atoms, 6 bands): from 8 s (100 irreducible k-points) to 36 s (2,001 irreducible k-points) on 4 vCPUs (AMD EPYC), summing to 74 s.", "BoltzTraP2, band interpolation and Boltzmann transport (12 atoms, 6 bands, 5,588 irreducible k-points): 79 s on 32 vCPUs (AMD EPYC).", "Together these used 2.6 vCPU-hours."]}}